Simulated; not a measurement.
{"formula": "Y2TiIr4Si3", "space_group": "P-4m2", "property": "Mössbauer parameters", "of": {"nucleus": "193Ir"}, "method": {"name": "r²SCAN", "program": "dft", "known_error": "These runs use's own PAW data, which differ from the ground state's."}, "notes": ["Spin–orbit coupling is left out, which can move the gradients at and beside Ir. In our tests it moved some heavy elements' by next to nothing, and Bi's in Bi₂Se₃ by over half."], "values": {"sites": {"Ir1": {"isomer_shift_mm_per_s": 0.12, "quadrupole_splitting_mm_per_s": 2.54, "Vzz_1e21_V_per_m2": 16.5, "asymmetry": 0, "Vzz_axis": "along c"}, "Ir2": {"isomer_shift_mm_per_s": 0.11, "quadrupole_splitting_mm_per_s": 2.34, "Vzz_1e21_V_per_m2": 15.2, "asymmetry": 0, "Vzz_axis": "along c"}, "Ir3": {"isomer_shift_mm_per_s": 1.69, "quadrupole_splitting_mm_per_s": 6.7, "Vzz_1e21_V_per_m2": 43.5, "asymmetry": 0.01, "Vzz_axis": "at right angles to c"}}, "mean_isomer_shift_mm_per_s": 0.9}, "structure": {"cell": {"a": 4.052, "c": 10.37}, "sites": [["Y", "2g", 0, 0.5, 0.2595], ["Ti", "1a", 0, 0, 0], ["Ir", "1c", 0.5, 0.5, 0.5], ["Ir", "1d", 0, 0, 0.5], ["Ir", "2g", 0, 0.5, 0.8569], ["Si", "1b", 0.5, 0.5, 0], ["Si", "2g", 0, 0.5, 0.6256]], "relaxed_in": "r²SCAN", "starting_structure": "a calculated one from the Alexandria database"}, "ground_state": {"method": "r²SCAN", "program": "dft", "energy_above_hull_meV_per_atom": 0, "magnetic_order": "none"}, "notes_on_the_results": {"notes": ["The parameters are for atoms at rest. Velocities are for the γ ray of 73 keV. The splitting has the sign of eQVzz, for the ground level's tabulated quadrupole moment Q of +751 mb (Stone, IAEA, INDC(NDS)-0833, 2021). A site's number counts its element's sites in the structure's order.", "By Löwdin's projections in the DFT code, Ir1's d orbitals hold 8.12 electrons, and dxy + dx²−y² − (dxz + dyz)/2 − dz² is −0.20, with z along the axis of Vzz; Ir2's d orbitals hold 8.11 electrons, and dxy + dx²−y² − (dxz + dyz)/2 − dz² is −0.15, with z along the axis of Vzz; Ir3's d orbitals hold 8.12 electrons, and dxy + dx²−y² − (dxz + dyz)/2 − dz² is −0.04, with z along the axis of Vzz. These counts move charge from anions to cations, so they compare only between sites with like neighbours, and to about 0.03 electron. A positive imbalance makes Vzz more positive, but uneven p orbitals, which aren't counted, often outweigh it.", "The isomer shift is against Ir metal, from the density at the nucleus by a straight line that is fitted to the measured shifts of 7 sites. So few sites make the known error itself unsure, and five of them are complex ions, which we calculated in salts of our own choice."]}, "run_times": {"this_property": ["r²SCAN single point with electric field gradients (10 atoms, 2,312 k-points): 1.9 min on 4 vCPUs (Intel Xeon).", "r²SCAN single point with electric field gradients on a coarser k-mesh as a check (10 atoms, 1,152 k-points): 90 s on 4 vCPUs (Intel Xeon).", "r²SCAN single point (10 atoms, 576 k-points): 28 s on 4 vCPUs (AMD EPYC).", "Together these used 16 vCPU-minutes."]}}